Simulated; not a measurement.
{"title": "On ScF₃(100) at its fivefold site, one Sc atom takes 2 Br in exchange for the surface's halide", "sort": "ligand exchange", "process": "A model of a step in thermal atomic layer etching. Materials and reagents are varied systematically, so this pair needn't be a known or workable etch.", "surface": "ScF₃(100) at its fivefold site. The reacting atom is one of the top Sc atoms, chosen for its low coordination. It starts with 5 F as neighbours, of which no F is terminal.", "notation": "Each energy is that of its equation's right side less the left, so it's negative where energy is released. What isn't in square brackets is a gas.", "series": [{"series": "On fluorides and fluorinated surfaces, a metal atom takes 2 Br in exchange for the surface's halide", "what_changes": "the surface", "here": "ScF₃(100) at its fivefold site"}, {"series": "On ScF₃(100) at its fivefold site, one Sc atom takes 2 of an anionic ligand in exchange for the surface's halide", "what_changes": "the ligand", "here": "Br"}, {"series": "On ScF₃(100) at its fivefold site, one Sc atom takes one Br after another", "what_changes": "their number", "here": 2}], "method": {"slab": "The slab was cut from the crystal, at r²SCAN+rVV10's lattice, as a stoichiometric and nonpolar one whose ending the learned potential PET-MAD chose. Both its sides were relaxed in r²SCAN+rVV10 before its lowest atoms were held. For this record DFT relaxed all but the 35 held atoms of the slab's 120 (Sc₃₀F₉₀), in a periodic cell of 12.72 by 12.72 Å at 90° (1.62 nm²) that is 32.5 Å high.", "dft": "Plane-wave PAW DFT in our DFT code, with a cutoff of 570 eV (around which the plane waves fade out), the Γ point alone, Gaussian smearing of 0.02 eV and a dipole correction. Each gas is one molecule in a box, at the same cutoff. Structures were converged on r²SCAN+rVV10's own forces, to 0.03 eV/Å unless a doubt says otherwise, by our optimiser, in which a learned potential only chooses the next point. Each energy is then a single point with a search for lower electronic states, magnetic ones included. The values in HSE06-D3(BJ), rev-vdW-DF2, RPBE and ωB97M-V are such single points on r²SCAN+rVV10's structures, and not those methods' own minima or saddles. RPBE has no dispersion term, so can put a state that dispersion binds, as it does a large adsorbed molecule, far too high. The values on a finer k-mesh are single points on the same structures.", "search": "Each changed surface was searched with the potential PET-MAD-S 1.6, learned from r²SCAN without spin, with D3(BJ) added, in 144 to 528 relaxations from random starts, short hot dynamics, ligands placed anew and hops of anions. Only forms in which every ligand is whole and bonded to the reacting atom, and no other metal atom has moved by over 1.6 Å, were counted. Those counts include a deeper search, from new starts and with more moves of anions, for the surface with 2 Br on its Sc atom and 2 F fewer and the surface without its Sc atom and 3 F. The vacancy was also searched without the limit on moves. More starts were then made from these states' forms and their relatives' (with other ligands, or more or fewer, on this slab or a like one), and most were first relaxed and ranked with a second learned potential. Such a start led DFT to the given form of [the surface without its Sc atom and 3 F] and [the surface without its Sc atom and 3 F, with its other metal atoms free to change sites]. This record's counts and times leave out that ranking, and the starts that weren't kept. Molecules' shapes and spins were searched with the learned potential OrbMol-v2. DFT relaxed the lowest one or few of each, and its own lowest is given. A lower form may exist.", "crystal": "The bulk crystal is ScF₃ in the space group Pm-3m, relaxed in r²SCAN+rVV10, with a 5×5×5 mesh of k-points."}, "known_errors": ["This sort missed our check against the temperatures at which chlorosilanes and TiCl₄ begin to etch fluoride powders, which tests only an order. Over 17 cases, the energy of an atom's whole removal from one flat face in r²SCAN+rVV10 put 28 of 38 like pairs (74%) in the measured order, where the mark was 75% and chance gives 50%. Those cases rest on seven slabs, and no other ligand or sort of surface was tested.", "A search with twice the effort and another seed led DFT to a form of one of the changed surfaces over 0.1 eV lower in 11 of 46 repeated cases (by up to 1.33 eV). Those repeats were made without any deeper search. On halides, slabs with 1.5 to 2.1 times the atoms changed 12 cases' energies by 0.076 eV on average (2.1% of their mean size), and by at most 0.22. VASP, on the same structures and where it found the same total moments, changed 26 cases' energies by 0.035 eV on average (1.3% of their mean size), and by at most 0.18. A finer k-mesh changed 24 cases' energies by 0.007 eV on average (0.2% of their mean size), and by at most 0.08.", "With two or more ligands on the atom, one search alone can miss a far lower form. ", "Molecules and crystals passed our check of the changes between like cases, against measured or tabulated enthalpies, which include the vibrations that these energies lack. r²SCAN+rVV10's mean errors, with their shares of the enthalpies' mean size, were 0.17 eV (5%) for 19 sublimations of halides, 0.10 eV (9%) for 13 gaseous dimers and adducts, 0.31 eV (33%) for 9 gas reactions that each exchange two to four F for Cl (half of it from InF₃ alone) and 0.33 eV (35%) for 4 reactions that form gaseous acetylacetonates. In the first two groups its values mostly lie above the enthalpies. On r²SCAN+rVV10's structures the four shares were 4, 8, 50 and 52% in HSE06-D3(BJ); 11, 10, 39 and 46% in rev-vdW-DF2; 43, 42, 41 and 53% in RPBE; 4, 5, 35 and 24% in ωB97M-V.", "Energies are electronic ones, extrapolated to no smearing, with no zero-point, thermal or entropy terms and no spin–orbit coupling. They hold for this slab and coverage, and the slab's size wasn't varied for this case.", "These are differences between minima. No barrier was calculated, nor any decomposition of the ligands, and each gas is the one written molecule, though some would condense or form larger ones."], "doubts": ["Some of these results are doubtful; see the notes after them."], "values": [{"quantity": "energy to take up the last ligand from its acid", "definition": "[the surface with 1 Br on its Sc atom and 1 F fewer] + HBr → [the surface with 2 Br on its Sc atom and 2 F fewer] + HF", "eV": {"r²SCAN+rVV10": 0.02, "HSE06-D3(BJ)": 0.01, "rev-vdW-DF2": 0.22, "RPBE": 0.66, "ωB97M-V": 0.02, "r²SCAN+rVV10 on a finer k-mesh": 0.02}, "agreement": "The 4 methods with dispersion agree on the sign, and span 0.21 eV."}, {"quantity": "energy for the atom to leave with its ligands", "definition": "[the surface with 2 Br on its Sc atom and 2 F fewer] → [the surface without its Sc atom and 3 F] + ScFBr₂", "eV": {"r²SCAN+rVV10": 5.22, "HSE06-D3(BJ)": 5.63, "rev-vdW-DF2": 4.78, "RPBE": 3.89, "ωB97M-V": 5.35, "r²SCAN+rVV10 on a finer k-mesh": 5.22}, "agreement": "The 4 methods with dispersion agree on the sign, and span 0.85 eV, or 16% of r²SCAN+rVV10's value. RPBE, without dispersion, has the same sign as r²SCAN+rVV10."}, {"quantity": "energy for the atom to leave as its plain halide", "definition": "[the starting surface] → [the surface without its Sc atom and 3 F] + ScF₃", "eV": {"r²SCAN+rVV10": 5.04, "HSE06-D3(BJ)": 5.53, "rev-vdW-DF2": 4.78, "RPBE": 4.57, "ωB97M-V": 5.09, "r²SCAN+rVV10 on a finer k-mesh": 5.05}, "agreement": "The 4 methods with dispersion agree on the sign, and span 0.75 eV, or 15% of r²SCAN+rVV10's value. RPBE, without dispersion, has the same sign as r²SCAN+rVV10."}, {"quantity": "energy of the whole removal from this site", "definition": "[the starting surface] + 2 HBr → [the surface without its Sc atom and 3 F] + ScFBr₂ + 2 HF", "eV": {"r²SCAN+rVV10": 5.2, "HSE06-D3(BJ)": 5.57, "rev-vdW-DF2": 5.08, "RPBE": 4.83, "ωB97M-V": 5.28, "r²SCAN+rVV10 on a finer k-mesh": 5.21}, "agreement": "The 4 methods with dispersion agree on the sign, and span 0.49 eV, or 9% of r²SCAN+rVV10's value. RPBE, without dispersion, has the same sign as r²SCAN+rVV10."}, {"quantity": "energy of the vacancy's healing", "definition": "[the surface without its Sc atom and 3 F] → [the surface without its Sc atom and 3 F, with its other metal atoms free to change sites]", "eV": {"r²SCAN+rVV10": -0.47, "HSE06-D3(BJ)": -0.46, "rev-vdW-DF2": -0.44, "ωB97M-V": -0.5, "r²SCAN+rVV10 on a finer k-mesh": -0.47}}, {"quantity": "energy of the whole removal from the bulk crystal", "definition": "[one Sc atom's share of the bulk crystal] + 2 HBr → ScFBr₂ + 2 HF", "eV": {"r²SCAN+rVV10": 3.92, "HSE06-D3(BJ)": 3.74, "rev-vdW-DF2": 3.56, "RPBE": 2.74, "ωB97M-V": 3.98}, "agreement": "The 4 methods with dispersion agree on the sign, and span 0.42 eV, or 11% of r²SCAN+rVV10's value. RPBE, without dispersion, has the same sign as r²SCAN+rVV10."}, {"quantity": "energy to take up the last ligand from another reagent", "definition": "[the surface with 1 Br on its Sc atom and 1 F fewer] + SiBr₄ → [the surface with 2 Br on its Sc atom and 2 F fewer] + SiFBr₃", "eV": {"r²SCAN+rVV10": -0.53, "HSE06-D3(BJ)": -0.39, "rev-vdW-DF2": -0.26, "RPBE": 0.2, "ωB97M-V": -0.51, "r²SCAN+rVV10 on a finer k-mesh": -0.53}, "agreement": "The 4 methods with dispersion agree on the sign, and span 0.27 eV, or 51% of r²SCAN+rVV10's value. RPBE, without dispersion, has the opposite sign to r²SCAN+rVV10."}, {"quantity": "energy of the whole removal from this site by that reagent", "definition": "[the starting surface] + 2 SiBr₄ → [the surface without its Sc atom and 3 F] + ScFBr₂ + 2 SiFBr₃", "eV": {"r²SCAN+rVV10": 4.1, "HSE06-D3(BJ)": 4.76, "rev-vdW-DF2": 4.11, "RPBE": 3.92, "ωB97M-V": 4.21, "r²SCAN+rVV10 on a finer k-mesh": 4.11}, "agreement": "The 4 methods with dispersion agree on the sign, and span 0.66 eV, or 16% of r²SCAN+rVV10's value. RPBE, without dispersion, has the same sign as r²SCAN+rVV10."}], "notes": ["In the search for the surface with 2 Br on its Sc atom and 2 F fewer, the learned potential met a form 0.12 eV below its own lowest, in which a ligand was no longer bonded to the reacting atom, and which DFT didn't calculate. That form was passed over, so the state may be metastable.", "The energies of leaving and removal are to the vacancy at the atom's own site. Adding the energy of healing gives them once its neighbours have moved. The healed form includes a wider rearrangement of the slab."], "states": {"about": "All of these are r²SCAN+rVV10's, unless a key names another method. An atom's number is its place in the cell, and a bonded neighbour is any atom within about 1.3 times the sum of the covalent radii. A slab's gap and edges are those of the whole thin slab at its k-points, surface states and underside included, so they aren't the material's own. Where a molecule has no bound empty level, its LUMO is a state of its box. The dipole is the whole cell's, and is positive where its positive end is on top. Numbers differ from state to state. Positions are those of the reacting atom, its ligands and their bonded neighbours, or of the atoms around a vacancy, with the vacuum along +z.", "each": [{"state": "the starting surface", "formula": "Sc₃₀F₉₀", "bonded_neighbours_Å": {"Sc23": "F70 1.92, F97 1.98, F98 1.99, F99 1.99, F92 1.99"}, "bonds_that_tie_it_to_the_surface_Å": {"Sc23": [1.92, 1.98, 1.99, 1.99, 1.99]}, "bader_charges_e": {"Sc23": 2.27}, "gap_eV": {"r²SCAN+rVV10": 5.96, "HSE06-D3(BJ)": 7.66}, "band_edges_from_the_vacuum_eV": {"r²SCAN+rVV10": {"highest_filled": -10.08, "lowest_empty": -4.12}, "HSE06-D3(BJ)": {"highest_filled": -11.18, "lowest_empty": -3.52}}, "dipole_e_Å": 0.01, "positions_Å": "Sc23 8.91 1.27 15.91; F70 8.82 1.41 13.99; F92 10.78 0.63 16.08; F97 9.55 3.12 16.28; F98 7.06 1.87 16.30; F99 8.31 -0.61 16.11"}, {"state": "the surface with 1 Br on its Sc atom and 1 F fewer", "formula": "Sc₃₀BrF₈₉", "other_starts_relaxed_by_dft_lie_higher_by_eV": [0.06, 0.22, 0.27], "bonded_neighbours_Å": {"Sc23": "F70 1.98, F98 2.00, F92 2.00, F97 2.04, F111 2.08, Br120 2.82"}, "bonds_that_tie_it_to_the_surface_Å": {"Sc23": [1.98, 2.0, 2.0, 2.04, 2.08]}, "ligands'_bonds_to_metal_atoms_Å": ["Br: Br120–Sc23 2.82, Br120–Sc24 2.67"], "rise_from_its_starting_place_Å": 0.01, "bader_charges_e": {"Sc23": 2.25, "Br120": -0.67}, "gap_eV": {"r²SCAN+rVV10": 4.33, "HSE06-D3(BJ)": 5.55}, "dipole_e_Å": 0.18}, {"state": "the surface with 2 Br on its Sc atom and 2 F fewer", "formula": "Sc₃₀Br₂F₈₈", "other_starts_relaxed_by_dft_lie_higher_by_eV": [0.08, 0.33, 0.36], "bonded_neighbours_Å": {"Sc23": "F70 1.98, F97 1.99, F98 2.00, F92 2.03, Br120 2.74, Br119 2.77"}, "bonds_that_tie_it_to_the_surface_Å": {"Sc23": [1.98, 1.99, 2.0, 2.03]}, "ligands'_bonds_to_metal_atoms_Å": ["Br: Br119–Sc23 2.77, Br119–Sc30 2.66", "Br: Br120–Sc23 2.74, Br120–Sc26 2.73"], "rise_from_its_starting_place_Å": 0.01, "bader_charges_e": {"Sc23": 2.2, "Br119": -0.67, "Br120": -0.69, "sum over the ligands": -1.36}, "gap_eV": {"r²SCAN+rVV10": 4.37, "HSE06-D3(BJ)": 5.61}, "band_edges_from_the_vacuum_eV": {"r²SCAN+rVV10": {"highest_filled": -8.08, "lowest_empty": -3.71}, "HSE06-D3(BJ)": {"highest_filled": -8.67, "lowest_empty": -3.06}}, "dipole_e_Å": 0.38, "positions_Å": "Sc23 9.27 1.13 15.91; Sc26 4.65 2.70 16.03; Sc30 12.69 -0.01 16.06; F70 8.67 1.37 14.04; F92 11.01 0.52 15.05; F97 9.82 3.04 15.99; F98 8.51 -0.71 15.96; Br119 11.00 0.61 18.02; Br120 6.98 1.90 17.20"}, {"state": "HBr", "formula": "HBr", "bonded_neighbours_Å": {"H1": "Br2 1.42"}, "bader_charges_e": {"H1": 0.13, "Br2": -0.13}}, {"state": "HF", "formula": "HF", "bonded_neighbours_Å": {"H1": "F2 0.92"}, "bader_charges_e": {"H1": 0.72, "F2": -0.72}}, {"state": "the surface without its Sc atom and 3 F", "formula": "Sc₂₉F₈₇", "other_starts_relaxed_by_dft_lie_higher_by_eV": [0.4, 0.5, 0.62, 0.79], "bonded_neighbours_Å": {"Sc13": "F39 1.91, F69 2.00, F68 2.00, F70 2.00, F61 2.01", "Sc25": "F100 1.99, F109 2.03, F77 2.04, F90 2.04, F99 2.08, F101 2.21", "Sc23": "F97 2.00, F108 2.01, F95 2.02, F71 2.03, F92 2.11, F96 2.16", "Sc24": "F74 1.98, F98 2.00, F94 2.00, F108 2.13, F97 2.13, F99 2.14", "Sc28": "F86 2.00, F105 2.01, F106 2.03, F89 2.04, F109 2.11, F100 2.14", "F95": "Sc23 2.02, Sc22 2.11", "F90": "Sc25 2.04, Sc29 2.09"}, "gap_eV": {"r²SCAN+rVV10": 5.6, "HSE06-D3(BJ)": 7.32}, "dipole_e_Å": 0.18, "positions_Å": "Sc13 8.92 1.25 11.89; Sc23 7.74 -3.77 15.88; Sc24 6.18 -6.68 15.83; Sc25 3.96 2.60 15.89; Sc28 1.01 4.07 15.81; F90 2.55 1.25 15.30; F95 9.05 -5.18 15.27"}, {"state": "ScFBr₂", "formula": "ScBr₂F", "bonded_neighbours_Å": {"Sc1": "F2 1.81, Br3 2.44, Br4 2.44"}, "bader_charges_e": {"Sc1": 1.99, "F2": -0.68, "Br3": -0.66, "Br4": -0.66}, "homo_lumo_gap_eV": {"r²SCAN+rVV10": 3.89, "HSE06-D3(BJ)": 4.76}, "positions_Å": "Sc1 8.25 8.23 8.36; F2 8.64 9.39 9.70; Br3 6.46 6.61 8.70; Br4 9.54 8.35 6.30"}, {"state": "ScF₃", "formula": "ScF₃", "bonded_neighbours_Å": {"Sc1": "F3 1.84, F4 1.84, F2 1.84"}, "bader_charges_e": {"Sc1": 2.16, "F4": -0.72}}, {"state": "the surface without its Sc atom and 3 F, with its other metal atoms free to change sites", "formula": "Sc₂₉F₈₇", "other_starts_relaxed_by_dft_lie_higher_by_eV": [0.77, 0.79, 0.99, 1.0, 1.0, 1.1, 1.26], "bonded_neighbours_Å": {"Sc29": "F69 1.92, F96 1.96, F97 2.02, F91 2.02, F95 2.12", "F95": "Sc22 2.11, Sc29 2.12", "F69": "Sc29 1.92, Sc13 2.10", "F97": "Sc29 2.02, Sc23 2.17", "F96": "Sc29 1.96, Sc25 2.12", "F91": "Sc29 2.02, Sc26 2.12", "Sc26": "F81 1.95, F103 2.03, F104 2.04, F98 2.08, F109 2.09, F91 2.12", "Sc21": "F63 1.96, F105 2.04, F93 2.07, F107 2.10, F108 2.10, F92 2.10"}, "gap_eV": {"r²SCAN+rVV10": 5.53, "HSE06-D3(BJ)": 7.13}, "dipole_e_Å": 1.14}, {"state": "SiBr₄", "formula": "SiBr₄", "bonded_neighbours_Å": {"Si1": "Br4 2.19, Br3 2.19, Br5 2.19, Br2 2.19"}, "bader_charges_e": {"Si1": 2.72, "Br5": -0.68}}, {"state": "SiFBr₃", "formula": "SiBr₃F", "bonded_neighbours_Å": {"Si1": "F2 1.58, Br3 2.18, Br4 2.18, Br5 2.18"}, "bader_charges_e": {"Si1": 2.94, "F2": -0.86, "Br5": -0.69}}]}, "notes_on_the_results": {"doubts": ["In the surface without its Sc atom and 3 F, 3 atoms that lay over 6 Å from the site have moved by over 0.9 Å, so its energy includes a wider rearrangement, and may depend on the cell.", "Against the bulk crystal the vacancy costs 1.28 eV in r²SCAN+rVV10 but 1.83 in HSE06-D3(BJ), so its form may be peculiar to the former."]}, "run_times": ["r²SCAN+rVV10 relaxation in our DFT code, with the learned potential PET-MAD choosing the steps, 23 runs (116 to 120 atoms): 44 to 189 s each on 16 vCPUs (AMD EPYC, AMD EPYC 9755, Intel Xeon).", "r²SCAN+rVV10 single point in our DFT code, with a search for lower electronic states, 28 runs (116 to 120 atoms): 87 to 592 s each on 16 vCPUs (AMD EPYC, AMD EPYC 9755, Intel Xeon).", "search for low forms with the learned potential PET-MAD and D3(BJ), 5 runs (116 to 120 atoms): 1,313 to 3,304 s each on 16 vCPUs (AMD EPYC, Intel Xeon).", "search for low forms with the learned potential PET-MAD and D3(BJ), 3 runs (116 to 120 atoms): 1,536 to 3,007 s each on 32 vCPUs (AMD EPYC).", "rev-vdW-DF2 single point in our DFT code, with a search for lower electronic states, 5 runs (116 to 120 atoms): 55 to 125 s each on 16 vCPUs (AMD EPYC, AMD EPYC 9755, Intel Xeon).", "RPBE single point in our DFT code, with a search for lower electronic states, 5 runs (116 to 120 atoms): 38 to 95 s each on 16 vCPUs (AMD EPYC, AMD EPYC 9755).", "HSE06-D3(BJ) single point in our DFT code, with a search for lower electronic states, 3 runs (116 to 120 atoms): 18 to 24 s each on one H100.", "ωB97M-V single point in our DFT code, with a search for lower electronic states (120 atoms): 54 s on one H200.", "HSE06-D3(BJ) single point in our DFT code, with a search for lower electronic states, 2 runs (120 atoms): 806 to 848 s each on 16 vCPUs (Intel Xeon).", "ωB97M-V single point in our DFT code, with a search for lower electronic states, 2 runs (120 atoms): 1,842 to 3,702 s each on 16 vCPUs (AMD EPYC, Intel Xeon).", "search for a molecule's low forms with the learned potential OrbMol-v2, 6 runs (2 to 5 atoms): 9 to 16 s each on 8 vCPUs (AMD EPYC, Intel Xeon).", "r²SCAN+rVV10 relaxation of a molecule in our DFT code, with the learned potential OrbMol-v2 choosing the steps, 6 runs (2 to 5 atoms): 12 to 30 s each on 16 vCPUs (AMD EPYC, Intel Xeon).", "r²SCAN+rVV10 single point of a molecule in our DFT code, with a search for lower electronic states, 12 runs (2 to 5 atoms): 27 to 107 s each on 8 vCPUs (AMD EPYC, Intel Xeon).", "rev-vdW-DF2 single point of a molecule in our DFT code, with a search for lower electronic states, 6 runs (2 to 5 atoms): 18 to 41 s each on 8 vCPUs (AMD EPYC, Intel Xeon).", "RPBE single point of a molecule in our DFT code, with a search for lower electronic states, 6 runs (2 to 5 atoms): 9 to 20 s each on 8 vCPUs (AMD EPYC, Intel Xeon).", "HSE06-D3(BJ) single point of a molecule in our DFT code, with a search for lower electronic states, 3 runs (2 to 4 atoms): 19 to 24 s each on 8 vCPUs (AMD EPYC).", "ωB97M-V single point of a molecule in our DFT code, with a search for lower electronic states, 3 runs (2 to 4 atoms): 59 to 66 s each on 8 vCPUs (AMD EPYC).", "ωB97M-V single point in our DFT code, with a search for lower electronic states, 2 runs (116 atoms): 52 to 58 s each on one H100.", "HSE06-D3(BJ) single point of a molecule in our DFT code, with a search for lower electronic states (4 atoms): 57 s on 16 vCPUs (AMD EPYC).", "ωB97M-V single point of a molecule in our DFT code, with a search for lower electronic states (4 atoms): 140 s on 16 vCPUs (Intel Xeon).", "HSE06-D3(BJ) single point of a molecule in our DFT code, with a search for lower electronic states, 2 runs (5 atoms): 11 s each on one H200.", "ωB97M-V single point of a molecule in our DFT code, with a search for lower electronic states (5 atoms): 17 s on one H100.", "ωB97M-V single point of a molecule in our DFT code, with a search for lower electronic states (5 atoms): 17 s on one H200.", "r²SCAN+rVV10 single point of the bulk crystal in our DFT code, with a search for lower electronic states (4 atoms): 5 s on 16 vCPUs (AMD EPYC).", "rev-vdW-DF2 single point of the bulk crystal in our DFT code, with a search for lower electronic states (4 atoms): 4 s on 16 vCPUs (AMD EPYC).", "RPBE single point of the bulk crystal in our DFT code, with a search for lower electronic states (4 atoms): 5 s on 16 vCPUs (AMD EPYC).", "HSE06-D3(BJ) single point of the bulk crystal in our DFT code, with a search for lower electronic states (4 atoms): 13 s on one H200.", "ωB97M-V single point of the bulk crystal in our DFT code, with a search for lower electronic states (4 atoms): 16 s on one H200."]}